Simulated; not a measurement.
{"material": "amorphous Si₆₄Al₂₇Ti₉ oxide", "family": "silicate glasses and oxynitrides", "design": {"base": "Si", "second": "Al", "second_percent": 27, "third": "Ti", "third_percent": 9, "fourth": null, "fourth_percent": 0, "nitrogen": 0}, "nominal_atomic_percent": {"Al": 9.42, "O": 65.1, "Si": 22.34, "Ti": 3.14}, "method": "The learned potential PET-MAD-S 1.6 cooled 6 melts of about 102 atoms (starting temperature 4100 to 4400 K) at 90 to 97 K/ps, with its pressure corrected to DFT's, to 45% of their starting temperature, and then to 300 K in a few ps. r²SCAN+rVV10 then relaxed each glass's atoms and volume at 0 K. Springs kept the hot anions from pairing. So fast a quench leaves more disorder than a real glass has, and the composition may really crystallise or unmix. VASP then calculated the cells in r²SCAN+rVV10 at one k-point, without spin. A cell counts as relaxed if no force is over 0.15 eV/Å. A learned potential proposes how the ions follow a strain or a field, and directions in which it slides are pinned. That can leave one cell's modulus a fifth too high. The moduli are Voigt's averages, an upper bound. Neighbours are counted within 1.32 times the cation's usual distance to its three nearest anions, and their means are over the cations. The mean bond length averages each kind of bond's median. The formation energy is from the elements' crystals and molecules, whose runs had their own cutoff and k-meshes, with no correction. The electrons' responses are plain r²SCAN's. The spectrum is of independent electrons on a finer mesh, with the empty bands raised by HSE06's shift. Tauc's line is fitted where α is 30,000 to 100,000 per cm, and no gap is given where it ends well below the cells' lowest transitions. The index is at 633 nm, from ε∞ in a finite field, with that spectrum's dispersion.", "check_against_measurements": {"summary": "Against measurements on dense films and bulk glasses of oxides and oxynitrides, this method's mean error, and its root-mean-square error in a change, were: density 1% low and 5% (45 cases); Young's modulus 18% low and 21% (29 cases); index 1% high and 3% (34 cases); dielectric constant κ 3% low and 37% (76 cases); Tauc gap 13% low and 23% (31 cases, and 1 with no value). Over amorphous materials of all sorts, they were 1% high and 2% for 50 bond lengths, and 1% high and 13% for 53 coordination numbers. No formation energy or thermal conductivity was compared.", "properties": {"density": {"bar": "met", "least_change_taken_as_resolved": "12%"}, "Young's modulus": {"bar": "missed, with an error in a change of 21% (23% among films), against a bar of 11% and 64% for predicting no change", "least_change_taken_as_resolved": "26%"}, "refractive index": {"bar": "missed, with an error in a change of 4.1% among films, against a bar of 3.5% and 19% for predicting no change", "least_change_taken_as_resolved": "7%"}, "dielectric constant κ": {"bar": "missed, with an error in a change of 37% (45% among films), against a bar of 15% and 90% for predicting no change", "least_change_taken_as_resolved": "57%"}, "Tauc gap": {"bar": "missed, with an error in a change of 23%, against a bar of 9% and 39% for predicting no change", "least_change_taken_as_resolved": "26%"}, "mean bond length": {"bar": "missed, with an error in a change of 2.7% among films, against a bar of 2% and 22% for predicting no change", "least_change_taken_as_resolved": "4%"}, "mean coordination number": {"bar": "missed, with an error in a change of 13% (15% among films), against a bar of 10% and 69% for predicting no change", "least_change_taken_as_resolved": "17%"}}}, "density_g_per_cm3": {"mean": 2.407, "standard_error": 0.04, "cells": 6}, "youngs_modulus_gpa": {"mean": 66.861, "standard_error": 3.785, "cells": 6}, "refractive_index": {"mean": 1.559, "standard_error": 0.015, "cells": 4}, "static_dielectric_constant": {"mean": 5.083, "standard_error": 0.297, "cells": 4}, "tauc_gap_ev": {"mean": 4.695, "standard_error": 0.392, "cells": 4}, "mean_coordination": {"mean": 4.094, "standard_error": 0.034, "cells": 6}, "mean_bond_length_angstrom": {"mean": 1.683, "standard_error": 0.005, "cells": 6}, "formation_energy_ev_per_atom": {"mean": -3.017, "standard_error": 0.005, "cells": 6}, "reuss_lower_bound_on_youngs_modulus_gpa": 54.141, "neighbours": {"Al": {"O": {"number": 4.121, "median_distance_angstrom": 1.769}}, "O": {"Al": {"number": 0.602, "median_distance_angstrom": 1.769}, "Si": {"number": 1.373, "median_distance_angstrom": 1.621}, "Ti": {"number": 0.222, "median_distance_angstrom": 1.832}}, "Si": {"O": {"number": 4.007, "median_distance_angstrom": 1.621}}, "Ti": {"O": {"number": 4.632, "median_distance_angstrom": 1.832}}}, "spectrum": {"note": "Near and below the gap it includes the defect states that so fast a quench leaves.", "photon_energy_ev": [3.7, 4.2, 4.7, 5.2, 5.7, 6.2, 6.7, 7.2, 7.7], "epsilon_2": [0.0, 0.002, 0.016, 0.085, 0.31, 0.568, 0.552, 0.64, 0.759]}, "notes_on_the_results": {"remarks": ["HSE06's highest filled and lowest empty levels at Γ, which may be a defect's, lie 4.01, 4.10, 4.69, 3.81 eV apart in the cells. It puts the six levels on each side of the gap 1.34 eV further apart, on average, than r²SCAN does.", "Tauc's line is fitted to the cells' mean r²SCAN spectrum of independent electrons, raised by that much, where α is 30,000 to 100,000 cm⁻¹. α first reaches 10,000 cm⁻¹ at 5.10 eV and 100,000 cm⁻¹ at 6.20 eV.", "The cells' own indices are 1.556, 1.539, 1.540, 1.601, and those cells' mean density is 2.450 g/cm³."]}, "run_times": ["melt and quench on the learned potential PET-MAD-S 1.6 (with VASP's single points, to correct its pressure), 6 runs (98 to 103 atoms): 6,575 to 6,959 s each on 4 vCPUs (AMD EPYC).", "r²SCAN+rVV10 relaxation in VASP, 6 runs (98 to 103 atoms): 387 to 978 s each on 16 vCPUs (AMD EPYC, Intel Xeon).", "r²SCAN response to a field in VASP, 4 runs (98 to 103 atoms): 806 to 2,066 s each on 16 vCPUs (AMD EPYC, Intel Xeon).", "r²SCAN response to a field in VASP (again, by damped steps, as the Born charges had missed their sum rule), 4 runs (98 to 103 atoms): 1,167 to 2,447 s each on 16 vCPUs (AMD EPYC, Intel Xeon).", "r²SCAN+rVV10 force constants in VASP, 4 runs (98 to 103 atoms): 541 to 666 s each on 16 vCPUs (AMD EPYC, Intel Xeon).", "r²SCAN+rVV10 elastic constants in VASP, 6 runs (98 to 103 atoms): 732 to 1,309 s each on 16 vCPUs (AMD EPYC, Intel Xeon).", "HSE06 levels in VASP, 4 runs (98 to 103 atoms): 135 to 204 s each on 16 vCPUs (AMD EPYC, Intel Xeon).", "r²SCAN optical spectrum in VASP, 4 runs (98 to 103 atoms): 500 to 772 s each on 16 vCPUs (AMD EPYC)."]}